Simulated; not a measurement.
{"formula": "Al2SiS", "space_group": "I-42d", "property": "phonon spectrum", "method": {"name": "harmonic phonons by finite displacements in r²SCAN", "program": "The DFT code for the forces and phonopy 4.13 for the interpolation, with our own scripts for the force constants and sums", "known_error": "In our tests of r²SCAN on insulators without moments, the highest optical frequency at Γ, without any longitudinal shift, was typically 1.3% from the measured one (91 crystals) and the entropy at 298 K 1.2% (62), with nine in ten within about 6 and 4%, but one soft polar mode was 30% too low."}, "notes": ["The force constants are from frozen waves at 10 distinct wavevectors, on a superlattice that is at least 15 Å across.", "The LO–TO splitting is from Born charges and ε∞ found by perturbation theory with r²SCAN.", "The optical frequencies at Γ are without the shift of the longitudinal modes.", "The sums over the modes are given whether or not the crystal survives to each temperature, and leave out anharmonicity and thermal expansion.", "An instability between the calculated wavevectors could be missed, as could a weak one to a uniform strain.", "The Debye temperature is that of a Debye spectrum with the same mean frequency, and can lie far from the usual one, which rests on the sound waves.", "The dispersion's lines are in the reciprocal axes of the conventional cell, and run from Γ up to the wave that doubles the primitive cell. A point with * is interpolated, which is least sure for the lowest branches, and can make a real mode imaginary. At ζ = 0 the longitudinal modes have their shift for that direction.", "Wavevectors q are in the reciprocal axes of the conventional cell.", "The remaining notes are on the crystal's structure and ground state.", "The gap in r²SCAN is typically 20 to 30% too narrow, by our tests."], "values": {"has_imaginary_modes": false, "highest_frequency_cm-1": 501, "optical_frequencies_at_gamma_cm-1": [129, 129, 157, 157, 179, 184, 273, 275, 275, 294, 312, 312, 323, 325, 397, 409, 409, 411, 467, 467, 477], "highest_longitudinal_frequency_at_gamma_cm-1": 501, "frequencies_at_zone_boundary_cm-1": {"q = (1/2, 1/2, 0)": [96, 96, 100, 100, 114, 114, 162, 162, 244, 244, 285, 285, 303, 303, 323, 323, 352, 352, 415, 415, 448, 448, 471, 471], "q = (1/2, 0, 1/2)": [103, 117, 133, 134, 135, 148, 175, 183, 207, 210, 259, 267, 297, 302, 304, 305, 356, 374, 414, 420, 456, 461, 464, 470], "q = (0, 0, 1)": [104, 104, 110, 110, 131, 131, 132, 132, 197, 197, 295, 295, 300, 300, 324, 324, 378, 378, 411, 411, 454, 454, 478, 478]}, "dispersion_cm-1": {"(ζ, 0, 0)": {"ζ = 0": [0, 0, 0, 129, 129, 157, 158, 179, 184, 273, 275, 279, 294, 312, 323, 325, 330, 397, 409, 411, 425, 467, 477, 486], "ζ = 1/4*": [59, 67, 103, 144, 145, 146, 152, 175, 177, 265, 266, 271, 291, 304, 309, 323, 360, 371, 412, 421, 427, 462, 477, 483], "ζ = 1/2": [108, 112, 114, 120, 157, 162, 165, 183, 200, 235, 241, 269, 294, 302, 310, 312, 345, 372, 413, 435, 437, 459, 470, 473], "ζ = 3/4*": [108, 112, 126, 128, 130, 135, 145, 155, 205, 209, 272, 282, 298, 301, 320, 322, 358, 368, 411, 434, 452, 457, 469, 470], "ζ = 1": [104, 104, 110, 110, 131, 131, 132, 132, 197, 197, 295, 295, 300, 300, 324, 324, 378, 378, 411, 411, 454, 454, 478, 478]}, "(ζ, ζ, 0)": {"ζ = 0": [0, 0, 0, 129, 129, 157, 158, 179, 184, 273, 275, 279, 294, 312, 323, 325, 330, 397, 409, 411, 425, 467, 477, 486], "ζ = 1/8*": [33, 48, 81, 129, 148, 150, 152, 177, 180, 269, 273, 276, 294, 307, 309, 324, 351, 382, 412, 418, 424, 467, 473, 486], "ζ = 1/4": [64, 94, 127, 128, 134, 150, 162, 165, 177, 265, 272, 274, 293, 302, 307, 324, 357, 365, 415, 420, 427, 466, 467, 481], "ζ = 3/8*": [90, 108, 111, 122, 124, 125, 136, 179, 205, 265, 281, 282, 298, 305, 310, 325, 344, 364, 415, 417, 436, 459, 469, 474], "ζ = 1/2": [96, 96, 100, 100, 114, 114, 162, 162, 244, 244, 285, 285, 303, 303, 323, 323, 352, 352, 415, 415, 448, 448, 471, 471]}, "(0, 0, ζ)": {"ζ = 0": [0, 0, 0, 129, 129, 157, 157, 179, 184, 273, 275, 275, 312, 312, 323, 325, 326, 397, 409, 409, 411, 467, 467, 501], "ζ = 1/4*": [34, 34, 53, 128, 128, 154, 154, 172, 176, 269, 277, 277, 311, 311, 325, 329, 334, 381, 409, 409, 428, 465, 465, 500], "ζ = 1/2": [65, 65, 104, 124, 124, 146, 146, 154, 158, 257, 283, 283, 308, 308, 324, 335, 352, 370, 409, 409, 448, 461, 461, 496], "ζ = 3/4*": [89, 89, 118, 118, 136, 136, 137, 138, 155, 233, 290, 290, 304, 304, 323, 329, 369, 376, 410, 410, 456, 456, 464, 489], "ζ = 1": [104, 104, 110, 110, 131, 131, 132, 132, 197, 197, 295, 295, 300, 300, 324, 324, 378, 378, 411, 411, 454, 454, 478, 478]}}, "density_of_states": {"bin_width_cm-1": 25, "percent_of_modes": [0, 0, 1, 4, 9, 12, 7, 3, 1, 3, 8, 5, 13, 2, 7, 0, 7, 4, 12, 2]}, "mean_frequency_cm-1": 277, "mean_frequency_by_element_cm-1": {"Al": 275, "Si": 313, "S": 245}, "debye_temperature_of_the_mean_frequency_K": 532, "widest_gap_cm-1": 12, "branch_groups": [{"branches": 18, "range_cm-1": [0, 397], "kinetic_energy_percent": {"Al": 51, "S": 33, "Si": 16}}, {"branches": 6, "range_cm-1": [409, 501], "kinetic_energy_percent": {"Si": 52, "Al": 47}}], "zero_point_energy_meV_per_atom": 51.5, "vibrational_free_energy_meV_per_atom": {"50 K": 51, "100 K": 50, "200 K": 39, "298 K": 19, "600 K": -80, "1000 K": -269}, "vibrational_entropy_J_per_K_mol_atoms": {"50 K": 1.3, "100 K": 5.6, "200 K": 15.2, "298 K": 23.0, "600 K": 38.9, "1000 K": 51.3}, "isochoric_heat_capacity_J_per_K_mol_atoms": {"50 K": 3.4, "100 K": 9.6, "200 K": 17.8, "298 K": 21.1, "600 K": 23.9, "1000 K": 24.5}, "isochoric_specific_heat_at_298_K_J_per_g_K": 0.74, "mean_on_site_force_constant_N_per_m": {"Al": 147, "Si": 198, "S": 127}, "rms_displacement_along_one_axis_at_298_K_Å": {"Al": 0.098, "Si": 0.094, "S": 0.089}, "rms_displacement_along_one_axis_at_0_K_Å": {"Al": 0.055, "Si": 0.052, "S": 0.051}, "rms_displacement_by_axis_at_298_K_Å": {"Al": {"c": 0.099, "perpendicular to c": 0.098}, "Si": {"c": 0.095, "perpendicular to c": 0.094}, "S": {"c": 0.091, "perpendicular to c": 0.088}}}, "structure": {"cell": {"a": 5.545, "c": 11.265}, "sites": [["Al", "8d", 0.2469, 0.25, 0.125], ["Si", "4a", 0, 0, 0], ["S", "4b", 0, 0, 0.5]], "relaxed_in": "r²SCAN", "starting_structure": "a calculated one from the Alexandria database"}, "ground_state": {"method": "r²SCAN", "program": "dft", "energy_above_hull_meV_per_atom": 77, "magnetic_order": "none"}, "notes_on_the_results": {"notes": ["The zone's boundary is listed only where a wave doubles the cell. The softest mode there has 50% of its kinetic energy on Al, 25% on S and 25% on Si, and moves the atoms mostly perpendicular to c."]}, "run_times": {"this_property": ["r²SCAN single point, 9 runs (8 atoms, 128 k-points): 7 to 14 s each on 4 vCPUs (AMD EPYC), summing to 1.7 min.", "r²SCAN single point, 60 runs: from 7 s (16 atoms, 64 k-points) to 18 s (32 atoms, 32 k-points) on 16 vCPUs, summing to 12 min.", "r²SCAN DFPT permittivity and Born charges with their ground state (8 atoms, 5×5×5 k-mesh, further k-points of its own for the field's response): 9 s on 16 vCPUs (AMD EPYC).", "phonopy, phonon spectrum and thermal properties from given force constants (8 atoms): 2 s on 4 vCPUs (AMD EPYC).", "phonopy, phonon density of states from given force constants (8 atoms): 2 s on 4 vCPUs (AMD EPYC).", "phonopy, phonon dispersion from given force constants (8 atoms): 2 s on 4 vCPUs (AMD EPYC).", "Together these used 3.4 vCPU-hours."]}}